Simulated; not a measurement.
{"formula": "YScO2Se", "space_group": "P2_1/m", "property": "point defect", "of": {"defect": "Sc vacancy"}, "method": {"name": "HSE06 supercell at one k-point, with the atoms held where r²SCAN left them after a search in PBEsol, and corrected for its size", "program": "VASP 6.6.1, with our DFT code for the band gap and the permittivities, and pydefect 0.10.1 for the correction", "known_error": "This sort of defect wasn't checked systematically, but donors' levels deeper than 0.1 eV were 0.3 eV from measured ones on average, and anion vacancies' 0.5 eV; it binds localised holes less deeply than our study in r²SCAN, by up to 2 eV in the widest gaps."}, "notes": ["Charges from +3 to −3 were calculated, in a supercell of 60 atoms whose images lie 10.1 Å apart. There, at one mean-value k-point, away from Γ, VASP relaxed 38 defect structures with PBEsol, and then, with r²SCAN, the best at each charge that the defect held. A relaxation stops, often at its first step in the second functional, once it is predicted to gain under 4 meV more in the first or 8 meV in the second, and that gain is counted. One that runs out of steps may have up to 50 meV left. The size correction (after Kumagai and Oba) uses a static permittivity of 11 to 21 by axis.", "The remaining notes are on the crystal's structure and ground state.", "The gap in r²SCAN is typically 20 to 30% too narrow, by our tests."], "caution": "Some of these results are doubtful; see the notes after them.", "values": {"host_band_gap_eV": 3.25, "stable_charges": null, "transition_levels": [{"charges": "+3/-3", "above_valence_band_eV": null, "below_conduction_band_eV": null}]}, "structure": {"cell": {"a": 6.378, "b": 3.935, "c": 7.322, "beta": 110.66}, "sites": [["Y", "2e", 0.1879, 0.25, 0.4343], ["Sc", "2e", 0.1562, 0.25, 0.9269], ["O", "2e", 0.9691, 0.25, 0.1038], ["O", "2e", 0.9861, 0.25, 0.6333], ["Se", "2e", 0.5328, 0.25, 0.2551]], "relaxed_in": "r²SCAN", "starting_structure": "a calculated one from the Alexandria database"}, "ground_state": {"method": "r²SCAN", "program": "our DFT code", "energy_above_hull_meV_per_atom": 5, "magnetic_order": "none"}, "notes_on_the_results": {"notes": ["VASP then ran HSE06 on seven of the defect's structures and on the perfect cell, with the atoms held. Those are the states that were stable in r²SCAN or might become so, and the hybrid hasn't tested any other charge. The valence-band top is the perfect cell's highest level, moved by r²SCAN's step from its k-point to the true top, and the gap of 3.2 eV is HSE06's by our DFT code.", "As the Fermi level rises through the gap, the defect's charge seems to go from +3 to −3. (+3/−3) isn't settled: at a charge of −2, the study in r²SCAN, with self-interaction taken out, traps its hole, and the hybrid binds it less than that study does, and by under 0.6 eV if at all, on a structure from that study. Whatever that state's energy, the charges −1 and −3 cross 0.48 eV above the valence-band top and 2.77 eV below the conduction-band bottom. The charge of +3 may not be stable at all, since the state at a charge of −2 may lie lower.", "Counting from the valence-band top, the study from r²SCAN's energies, in the same gap, has (+3/−2) unsettled at 0.67 eV; (−2/−3) at 0.85 eV. That study's energy at a charge of −2 isn't plain r²SCAN's, whose self-interaction tends to spread a carrier. The trapped hole's energy is taken from its orbital, as calculated in the same structure without that carrier. Not all of that study's levels are settled.", "At a charge of −3, its 4 nearest O (at first 2.04 to 2.11 Å away) move about 0.2 Å outwards. At a charge of +3, one Se atom nearby moves 2.9 Å, into the empty site, and then has 4 O at 1.79 to 1.94 Å.", "At a charge of +1, HSE06 leaves a force of 0.8 eV/Å, net of any in the perfect cell, on an atom of a localised state that misses being stable by 0.06 eV, so that state might gain up to some tenths of an eV by relaxing. With self-interaction taken out, the study in r²SCAN traps a hole 0.85 eV from the valence-band top, at a charge of −2. Methods can differ by half an eV or more on such a carrier, even on one structure.", "At a charge of +1 at least one starting structure didn't settle, or rearranged the whole cell, and is left out. At a charge of −1 or above, the vacancy's holes can bond the anions around it in many ways. So further starting structures brought those anions together, or moved one towards the empty site. The most promising new structures, if any, were also relaxed in r²SCAN, and count where it finds them clearly lower. A still lower one isn't ruled out.", "These further numbers aren't settled. A state at a charge of −2 isn't counted, since a carrier is bound less than in r²SCAN with its self-interaction taken out. If it is counted, then by HSE06's own states, at +3, +2, +1, 0, −1, −2 and −3, the metastable (−2/−3) lies 0.36 eV above the valence-band top, and (+3/−3) lies 0.77 eV above the valence-band top.", "At a charge of +3 it has in effect become Se on Sc's site beside a vacancy of Se. No barrier to that change was calculated, so a plain vacancy may persist, with other levels. Only the nearest neighbours are listed, so longer bonds may be left out.", "HSE06 often makes so wide a gap too narrow, by a few tenths of an eV or, in the widest, by over 2 eV, so levels may lie further from one edge or both than is given, and one just inside the true gap may be missed."]}, "run_times": {"this_property": ["Our DFT code, r²SCAN single point (10 atoms, 54 k-points): 9 s on 4 vCPUs (AMD EPYC).", "Our DFT code, HSE06 single point with band energies (10 atoms, 54 k-points, bands at 3 k-points): 46 s on 16 vCPUs (AMD EPYC).", "Our DFT code, r²SCAN single point with band energies (10 atoms, 120 k-points, bands at 4 k-points): 12 s on 4 vCPUs (AMD EPYC).", "Our DFT code, r²SCAN DFPT Γ-point phonons, permittivity and Born charges with their ground state (10 atoms, 54 k-points, further k-points of its own for the field's response): 26 s on 16 vCPUs (AMD EPYC).", "pydefect, finite-size charge corrections, 57 runs: 2 to 5 s each on 4 vCPUs, summing to 2.4 min.", "Its runs, timed or not, include those on the perfect crystal, and the semilocal search for the defect's structures."]}}